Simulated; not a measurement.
{"material": "amorphous SiO₂/largely crystalline HfO₂ with an oxide layer of 75% Lu and 25% Ca", "family": "dipole layers between amorphous silica and largely crystalline hafnia", "design": {"dopant": "Ca", "codopant": "Lu", "share": 75}, "added_cations_1e14_per_cm2": {"Ca": 1.81, "Lu": 5.44}, "method": "Learned potentials made this structure. NEP89 quenched the two films, and PET-MAD relaxed them, and then, with every mass set to 25 u, melted the middle of the stack at 5000 K, held it at 3200 K for 4.5 ps, cooled it to 1400 K in 9 ps and then to 100 K, and relaxed it. r²SCAN at 500 eV (PAW, Γ point, dipole correction) then relaxed it for up to 12 steps, towards 0.12 eV/Å. Atoms tagged 0 stayed where the potentials put them, and those tagged 2 moved as one body. The undoped stacks' and crystalline oxides' values were calculated beforehand in the DFT code, with the same PAW files. A threshold shift is the vacuum step of a blank, which is the same stack with a layer of HfO₂, less this stack's.", "check_against_measurements": "This method missed its check: for six elements, differences between mean shifts were 0.32 V off, where 0.25 was allowed and predicting no change gives 0.44. That supports a large change's direction, and not its size. The other quantities are unchecked. No measured shift was compared for Ca. No measured shift was compared for Lu.", "limits": "There is no silicon channel, gate metal or fixed charge, and the layer was put at the interface by hand. The potentials have no explicit long-range electrostatics. PET-MAD's energies favour large dipoles more than r²SCAN's do, so it probably exaggerates differences between layers. The slab's free faces can set its gap. The melt's height is fixed by an assumed volume for each oxide, which the added thickness mostly repeats.", "note": "This is one small glass. Its step scatters from glass to glass by 0.6 to 1.2 V, depending on the layer, so only the mean of many is a prediction. A state's shares are as the DFT code divides it among the atoms, and another division would give other shares.", "zero_of_the_shifts": "The blank only adds HfO₂ to HfO₂, which should shift nothing, yet its vacuum step lies 0.26 ± 0.05 V from that of the stack with no layer, for an unknown cause. So the zero of these shifts is unsure by about that much, and those from the blank were mostly more negative than the measured ones.", "threshold_shift_of_all_cells_V": {"mean": -0.442, "standard_error": 0.078, "cells": 128, "mean_from_the_stack_with_no_layer": -0.178}, "r2SCAN": {"vacuum_step_hafnia_less_silica_eV": -0.973, "slab_gap_eV": 4.156, "highest_filled_state_shares": {"O": 0.94, "Si": 0.0, "Hf": 0.04, "Lu": 0.01, "Ca": 0.0}, "lowest_empty_state_shares": {"O": 0.4, "Si": 0.0, "Hf": 0.59, "Lu": 0.0, "Ca": 0.0}, "threshold_shift_V": -0.303, "largest_force_left_eV_per_angstrom": 0.069, "dopants": {"Ca": {"effective_coordination_number": 4.57, "oxygen_bond_angstrom": 2.287, "share_of_its_oxygens_on_Si": 0.4, "share_of_its_oxygens_on_Hf": 0.6}, "Lu": {"effective_coordination_number": 5.03, "oxygen_bond_angstrom": 2.2, "share_of_its_oxygens_on_Si": 0.8, "share_of_its_oxygens_on_Hf": 0.36}}, "Si_O_Si_bridges": 36, "oxygens_on_one_Si": 24, "O_O_bonds": 0}, "structure_from_the_learned_potentials": {"cell_angstrom": [10.5, 10.5, 29.0], "elements": "O O O O O O Si O Si Si Si O O O O O Si Si Si O O O O O O Si Si Si O O O Si O O O O Si O O O O Si O O O O Si Si O O Si Si O O Si O O O O O Si Si Si Si O O O Si O O O Si O O Hf O O Hf Hf Hf O O O Hf O O O O Hf O O O Hf O O Hf O O O O Hf O Hf O O Hf O O O O O O Hf Hf Hf O Hf Hf O O O Hf Hf O Hf O O O Hf O Hf O O O O O O O O Hf Hf O O Hf O Lu Ca O Lu Lu Ca Lu Lu O O O Lu O O O O O O", "tags": "0100011001001011101011011001110111101000011011110111000011000001101010102222111211211221221221212221112212222111221111111222111212112121212222111111111111111111111", "positions_angstrom": [[2.609, 7.785, 8.264], [2.999, 5.4, 12.18], [5.663, 5.964, 8.481], [4.306, 8.141, 6.316], [8.296, 1.01, 6.153], [6.702, 7.83, 11.828], [1.669, 4.637, 11.714], [8.242, 5.737, 7.476], [5.286, 4.387, 8.415], [0.291, 7.168, 11.829], [10.488, 8.053, 6.43], [6.395, 3.799, 7.406], [7.296, 3.05, 13.517], [2.153, 3.563, 5.696], [5.295, 3.847, 9.916], [1.315, 9.788, 9.382], [6.643, 2.642, 14.949], [8.825, 5.439, 5.99], [1.279, 8.201, 9.077], [3.838, 4.085, 7.753], [4.63, 1.241, 10.057], [4.388, 2.711, 12.084], [0.274, 1.742, 5.986], [7.76, 10.198, 12.628], [5.033, 9.558, 12.22], [6.728, 1.001, 6.483], [0.624, 3.317, 6.23], [1.332, 10.133, 16.717], [7.819, 6.824, 9.707], [10.043, 0.432, 10.984], [6.477, 1.127, 8.111], [5.689, 0.266, 9.232], [10.486, 7.027, 16.171], [6.659, 9.944, 10.225], [7.766, 5.473, 12.036], [6.797, 8.0, 7.5], [0.568, 3.332, 9.392], [1.538, 8.068, 5.912], [9.853, 0.628, 8.18], [2.889, 5.972, 6.241], [6.051, 10.086, 6.059], [1.53, 4.245, 15.962], [1.321, 1.807, 9.586], [4.785, 4.361, 5.336], [3.449, 8.213, 13.828], [1.631, 4.347, 10.11], [4.082, 9.692, 13.585], [0.246, 0.514, 9.549], [9.567, 6.902, 5.692], [9.736, 3.18, 10.254], [6.61, 9.501, 11.787], [7.908, 6.865, 11.289], [9.976, 4.324, 5.66], [4.895, 9.647, 8.38], [7.15, 6.618, 8.293], [6.222, 2.207, 5.499], [0.078, 3.694, 15.641], [1.197, 7.455, 10.507], [7.487, 4.775, 5.227], [0.604, 3.731, 7.784], [3.409, 4.463, 6.219], [5.507, 8.925, 7.062], [6.265, 3.812, 5.785], [5.425, 2.534, 10.856], [2.72, 3.142, 15.79], [0.049, 7.833, 8.082], [5.154, 9.915, 14.781], [2.859, 7.511, 6.68], [9.268, 7.662, 11.596], [9.984, 9.557, 6.081], [5.044, 2.469, 15.045], [9.77, 0.587, 6.573], [8.874, 3.642, 21.759], [1.881, 8.893, 21.766], [7.124, 10.306, 22.244], [3.624, 1.247, 23.773], [1.524, 6.628, 19.351], [5.226, 6.409, 19.63], [1.958, 4.202, 19.53], [5.376, 2.394, 23.347], [5.239, 5.356, 13.724], [4.003, 7.907, 19.427], [3.629, 8.938, 23.724], [7.136, 5.166, 13.916], [8.608, 5.745, 17.565], [1.877, 6.171, 21.956], [7.127, 6.497, 23.769], [7.278, 10.302, 20.12], [7.125, 5.056, 22.243], [1.876, 3.643, 21.762], [7.1, 8.778, 17.579], [5.379, 3.64, 21.76], [3.625, 10.306, 22.248], [3.674, 5.062, 20.128], [8.875, 8.89, 21.763], [6.953, 4.406, 17.793], [0.127, 6.497, 23.771], [5.374, 0.919, 21.959], [7.126, 1.248, 23.769], [0.423, 10.027, 20.083], [0.015, 6.261, 18.054], [3.147, 10.383, 19.962], [8.875, 2.394, 23.344], [3.627, 3.688, 23.718], [9.589, 8.02, 18.408], [1.878, 7.642, 23.349], [1.876, 0.92, 21.958], [0.125, 1.248, 23.771], [3.628, 6.495, 23.769], [8.48, 9.37, 15.418], [1.668, 8.896, 17.728], [5.378, 3.236, 17.828], [0.126, 10.307, 22.247], [3.626, 5.056, 22.243], [8.275, 8.676, 19.735], [9.703, 1.33, 13.902], [1.55, 0.956, 19.098], [4.077, 2.094, 16.999], [7.327, 4.504, 19.868], [7.102, 4.033, 15.719], [0.444, 2.474, 19.736], [5.377, 7.643, 23.345], [1.876, 2.393, 23.347], [0.125, 8.939, 23.722], [8.473, 7.604, 16.479], [6.934, 7.368, 20.077], [5.325, 0.502, 17.366], [8.876, 0.918, 21.956], [2.076, 8.486, 19.664], [5.374, 8.891, 21.76], [6.566, 10.12, 16.115], [5.736, 5.981, 17.848], [5.377, 6.168, 21.954], [2.584, 0.608, 17.119], [7.123, 8.939, 23.719], [1.472, 4.75, 17.555], [7.126, 3.69, 23.721], [7.67, 6.742, 14.916], [0.123, 3.69, 23.718], [0.126, 5.058, 22.244], [8.876, 7.643, 23.348], [8.877, 6.17, 21.957], [2.838, 2.604, 18.734], [9.091, 3.377, 19.724], [2.121, 5.408, 14.977], [9.653, 9.793, 13.678], [4.503, 6.953, 12.283], [0.635, 8.072, 13.11], [8.785, 2.001, 11.912], [2.674, 1.526, 11.557], [5.255, 9.841, 19.288], [1.662, 7.527, 14.844], [9.56, 1.956, 16.004], [0.174, 0.63, 17.361], [1.753, 3.198, 12.503], [7.418, 1.41, 15.661], [3.628, 3.931, 13.839], [2.994, 0.301, 13.171], [6.903, 2.061, 11.025], [0.384, 5.578, 12.124], [1.01, 9.623, 15.247], [8.542, 2.9, 17.913], [10.38, 4.91, 19.889]]}, "structure_after_r2SCAN": {"cell_angstrom": [10.5, 10.5, 29.0], "elements": "O O O O O O Si O Si Si Si O O O O O Si Si Si O O O O O O Si Si Si O O O Si O O O O Si O O O O Si O O O O Si Si O O Si Si O O Si O O O O O Si Si Si Si O O O Si O O O Si O O Hf O O Hf Hf Hf O O O Hf O O O O Hf O O O Hf O O Hf O O O O Hf O Hf O O Hf O O O O O O Hf Hf Hf O Hf Hf O O O Hf Hf O Hf O O O Hf O Hf O O O O O O O O Hf Hf O O Hf O Lu Ca O Lu Lu Ca Lu Lu O O O Lu O O O O O O", "tags": "0100011001001011101011011001110111101000011011110111000011000001101010102222111211211221221221212221112212222111221111111222111212112121212222111111111111111111111", "positions_angstrom": [[2.609, 7.785, 8.264], [3.146, 5.518, 12.027], [5.663, 5.964, 8.481], [4.306, 8.141, 6.316], [8.296, 1.01, 6.153], [6.868, 7.929, 11.841], [1.795, 4.747, 11.654], [8.242, 5.737, 7.476], [5.286, 4.387, 8.415], [0.417, 7.25, 11.798], [10.488, 8.053, 6.43], [6.395, 3.799, 7.406], [7.469, 3.251, 13.4], [2.153, 3.563, 5.696], [5.33, 3.845, 9.904], [1.334, 9.824, 9.323], [6.826, 2.857, 14.834], [8.825, 5.439, 5.99], [1.29, 8.236, 9.051], [3.838, 4.085, 7.753], [4.675, 1.242, 10.061], [4.49, 2.753, 12.076], [0.274, 1.742, 5.986], [7.881, 10.336, 12.565], [5.17, 9.673, 12.148], [6.728, 1.001, 6.483], [0.624, 3.317, 6.23], [1.527, 10.381, 16.532], [7.837, 6.888, 9.682], [10.149, 0.492, 11.004], [6.477, 1.127, 8.111], [5.714, 0.256, 9.226], [10.671, 7.208, 16.062], [6.751, 9.946, 10.156], [8.006, 5.578, 11.987], [6.797, 8.0, 7.5], [0.623, 3.376, 9.382], [1.538, 8.068, 5.912], [9.853, 0.628, 8.18], [2.889, 5.972, 6.241], [6.051, 10.086, 6.059], [1.726, 4.469, 15.826], [1.356, 1.849, 9.551], [4.785, 4.361, 5.336], [3.655, 8.352, 13.792], [1.694, 4.4, 10.062], [4.257, 9.833, 13.528], [0.284, 0.554, 9.532], [9.567, 6.902, 5.692], [9.789, 3.255, 10.231], [6.752, 9.594, 11.74], [8.055, 6.974, 11.246], [9.976, 4.324, 5.66], [4.895, 9.647, 8.38], [7.15, 6.618, 8.293], [6.222, 2.207, 5.499], [0.269, 3.929, 15.499], [1.327, 7.512, 10.485], [7.487, 4.775, 5.227], [0.604, 3.731, 7.784], [3.409, 4.463, 6.219], [5.507, 8.925, 7.062], [6.265, 3.812, 5.785], [5.493, 2.536, 10.836], [2.91, 3.361, 15.67], [0.049, 7.833, 8.082], [5.352, 10.116, 14.68], [2.859, 7.511, 6.68], [9.423, 7.788, 11.479], [9.984, 9.557, 6.081], [5.23, 2.684, 14.924], [9.77, 0.587, 6.573], [9.045, 3.87, 21.576], [2.052, 9.121, 21.583], [7.296, 10.535, 22.061], [3.796, 1.475, 23.59], [1.667, 6.843, 19.212], [5.366, 6.663, 19.471], [2.141, 4.397, 19.372], [5.547, 2.622, 23.164], [5.402, 5.558, 13.593], [4.15, 8.148, 19.217], [3.801, 9.166, 23.541], [7.29, 5.399, 13.844], [8.727, 6.014, 17.41], [2.049, 6.399, 21.773], [7.298, 6.726, 23.585], [7.459, 10.56, 19.95], [7.297, 5.285, 22.06], [2.048, 3.871, 21.579], [7.364, 9.033, 17.473], [5.55, 3.868, 21.577], [3.797, 10.534, 22.065], [3.834, 5.301, 19.953], [9.047, 9.119, 21.579], [7.134, 4.643, 17.681], [0.299, 6.725, 23.588], [5.546, 1.148, 21.776], [7.298, 1.476, 23.586], [0.602, 10.265, 19.9], [0.148, 6.409, 17.953], [3.327, 10.609, 19.801], [9.046, 2.622, 23.161], [3.799, 3.917, 23.535], [9.821, 8.208, 18.301], [2.05, 7.87, 23.165], [2.048, 1.149, 21.775], [0.297, 1.477, 23.588], [3.799, 6.724, 23.586], [8.697, 9.611, 15.28], [1.848, 9.155, 17.559], [5.607, 3.414, 17.699], [0.298, 10.536, 22.064], [3.798, 5.285, 22.059], [8.422, 8.915, 19.518], [9.872, 1.524, 13.774], [1.757, 1.164, 18.924], [4.29, 2.307, 16.86], [7.536, 4.691, 19.708], [7.284, 4.25, 15.595], [0.646, 2.667, 19.572], [5.548, 7.871, 23.161], [2.048, 2.622, 23.163], [0.297, 9.167, 23.539], [8.714, 7.844, 16.325], [7.096, 7.606, 19.903], [5.529, 0.71, 17.221], [9.048, 1.146, 21.773], [2.218, 8.697, 19.487], [5.546, 9.119, 21.576], [6.784, 10.34, 15.987], [5.86, 6.176, 17.703], [5.548, 6.397, 21.771], [2.798, 0.827, 16.906], [7.295, 9.168, 23.536], [1.667, 4.979, 17.407], [7.298, 3.919, 23.537], [7.864, 6.994, 14.776], [0.295, 3.918, 23.534], [0.297, 5.286, 22.061], [9.048, 7.871, 23.164], [9.048, 6.398, 21.774], [3.04, 2.816, 18.577], [9.272, 3.488, 19.578], [2.327, 5.615, 14.833], [9.856, 9.987, 13.509], [4.607, 7.116, 12.173], [0.794, 8.173, 13.049], [8.849, 2.152, 11.874], [2.732, 1.624, 11.544], [5.425, 10.084, 19.145], [1.854, 7.728, 14.807], [9.743, 2.189, 15.857], [0.379, 0.88, 17.184], [1.894, 3.337, 12.478], [7.603, 1.632, 15.542], [3.812, 4.116, 13.733], [3.124, 0.399, 13.131], [6.971, 2.064, 10.962], [0.506, 5.665, 12.099], [1.172, 9.844, 15.082], [8.758, 3.14, 17.735], [10.532, 5.068, 19.706]]}, "run_times": ["melt and quench of 2 cells with the learned potential PET-MAD, 64 runs (163 atoms): 2,431 to 6,362 s each on 4 vCPUs (AMD EPYC, Intel Xeon).", "r²SCAN relaxation, 128 runs (163 atoms): 152 to 1,458 s each on 16 vCPUs (AMD EPYC, Intel Xeon).", "HSE06 single point, 4 runs (163 atoms): 861 to 1,273 s each on 16 vCPUs (AMD EPYC, Intel Xeon)."]}